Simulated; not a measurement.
{"formula": "Ba2PdAuSb2", "space_group": "P-6m2", "property": "Bader charges", "method": {"name": "r²SCAN+rVV10, with Bader's analysis of the density", "program": "our DFT code", "known_error": "In our tests on over 100 crystals, our DFT code's and VASP's mean charges of an element differed by 0.01 e in the median, and by about 0.3 e at most, in perchlorates, where our DFT code's match a calculation with all the electrons."}, "notes": ["Sites are numbered by element in the order of the structure's list, and are given only where an element's atoms differ by 0.05 e or more.", "A Bader charge is not an oxidation state: in a salt it's usually smaller, and in an alloy it also counts how the atoms share the space.", "Our own script averages the atoms' charges, and gives any maximum of the density on a bond between two like atoms of a non-metal or metalloid to those atoms.", "Electrons between the atoms, as in an electride, count as an atom's unless the density has a maximum there.", "The values leave out spin–orbit coupling."], "values": {"mean_charges_e": {"Ba": 1.34, "Pd": -0.72, "Au": -0.82, "Sb": -0.57}, "charges_of_unlike_sites_e": {"Sb1": -0.43, "Sb2": -0.7}, "mean_basin_volumes_Å3": {"Ba": 27.8, "Pd": 27.1, "Au": 30.2, "Sb": 34.2}}, "structure": {"cell": {"a": 4.661, "c": 9.639}, "sites": [["Ba", "2g", 0, 0, 0.2431], ["Pd", "1c", "1/3", "2/3", 0], ["Au", "1f", "2/3", "1/3", 0.5], ["Sb", "1d", "1/3", "2/3", 0.5], ["Sb", "1e", "2/3", "1/3", 0]], "relaxed_in": "r²SCAN+rVV10", "starting_structure": "a calculated one from the Open Quantum Materials Database"}, "ground_state": {"method": "r²SCAN+rVV10", "program": "our DFT code", "energy_above_hull_meV_per_atom": 0, "magnetic_order": "none"}, "run_times": {"this_property": ["Our DFT code, r²SCAN+rVV10 single point with Bader charges (6 atoms, 605 k-points): 26 s on 4 vCPUs (AMD EPYC)."]}}